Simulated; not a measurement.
{"material": "amorphous SiO₂/largely crystalline HfO₂ with an oxide layer of 75% Sr and 25% Eu", "family": "dipole layers between amorphous silica and largely crystalline hafnia", "design": {"dopant": "Eu", "codopant": "Sr", "share": 75}, "added_cations_1e14_per_cm2": {"Eu": 1.81, "Sr": 5.44}, "method": "Learned potentials made this structure. NEP89 quenched the two films, and PET-MAD relaxed them, and then, with every mass set to 25 u, melted the middle of the stack at 5000 K, held it at 3200 K for 4.5 ps, cooled it to 1400 K in 9 ps and then to 100 K, and relaxed it. r²SCAN in VASP at 420 eV (PAW, Γ point, dipole correction) then relaxed it for up to 12 steps, towards 0.12 eV/Å. Atoms tagged 0 stayed where the potentials put them, and those tagged 2 moved as one body. A threshold shift is the vacuum step of a blank, which is the same stack with a layer of HfO₂, less this stack's. The learned potential is poor for open 4f shells, so it melted Y in place of Eu, and only the DFT relaxation tells the two apart. There Eu is trivalent, with its 4f electrons held in the core, so their levels are left out of the gap. Our DFT code has no PAW file of Eu, Gd or Yb with 4f in the core, so VASP calculated these cells. The undoped ones are our DFT code's.", "check_against_measurements": "This method missed its check: for six elements, differences between mean shifts were 0.32 V off, where 0.25 was allowed and predicting no change gives 0.44. That supports a large change's direction, and not its size. The other quantities are unchecked. No measured shift was compared for Eu. Measured with Sr alone, in other stacks: the most negative of five caps of unknown dose (Kirsch et al., Applied Physics Letters, 2008), whose shifts were 0.25 to 0.6 V in size (Sivasubramani et al., VLSI Symposium 2007).", "limits": "There is no silicon channel, gate metal or fixed charge, and the layer was put at the interface by hand. The potentials have no explicit long-range electrostatics. PET-MAD's energies favour large dipoles more than r²SCAN's do, so it probably exaggerates differences between layers. The slab's free faces can set its gap. The melt's height is fixed by an assumed volume for each oxide, which the added thickness mostly repeats.", "note": "This is one small glass. Its step scatters from glass to glass by 0.6 to 1.2 V, depending on the layer, so only the mean of many is a prediction. A state's shares are of its weight inside VASP's PAW spheres, and another division would give other shares.", "zero_of_the_shifts": "The blank only adds HfO₂ to HfO₂, which should shift nothing, yet its vacuum step lies 0.26 ± 0.05 V from that of the stack with no layer, for an unknown cause. So the zero of these shifts is unsure by about that much, and those from the blank were mostly more negative than the measured ones.", "threshold_shift_of_all_cells_V": {"mean": -1.008, "standard_error": 0.083, "cells": 128, "mean_from_the_stack_with_no_layer": -0.743}, "r2SCAN": {"vacuum_step_hafnia_less_silica_eV": 1.107, "slab_gap_eV": 2.758, "highest_filled_state_shares": {"O": 0.92, "Si": 0.0, "Hf": 0.05, "Sr": 0.01, "Eu": 0.03}, "lowest_empty_state_shares": {"O": 0.56, "Si": 0.39, "Hf": 0.0, "Sr": 0.04, "Eu": 0.01}, "threshold_shift_V": -2.7, "largest_force_left_eV_per_angstrom": 1.731, "dopants": {"Eu": {"effective_coordination_number": 5.38, "oxygen_bond_angstrom": 2.288, "share_of_its_oxygens_on_Si": 0.2, "share_of_its_oxygens_on_Hf": 0.7}, "Sr": {"effective_coordination_number": 4.47, "oxygen_bond_angstrom": 2.509, "share_of_its_oxygens_on_Si": 0.43, "share_of_its_oxygens_on_Hf": 0.52}}, "Si_O_Si_bridges": 46, "oxygens_on_one_Si": 5, "O_O_bonds": 0}, "structure_from_the_learned_potentials": {"cell_angstrom": [10.5, 10.5, 29.0], "elements": "O O O Si O O Si O O Si Si Si O O Si Si O Si O Si O Si Si Si O O Si O Si O O O Si Si O O Si O O Si O O Si O O O O O O O O O O Si O Si Si O O Si O O O O O O O O Si O O O O O O O Hf Hf Hf Hf Hf Hf O Hf O Hf O O O O Hf O Hf O O O Hf O O Hf O O O O O O Hf Hf O O O O Hf Hf O O O O O O O O O O Hf O O O O O Hf Hf Hf Hf O Hf O Hf O O O O O Hf Sr O Sr O Eu Sr O O O Eu O Sr O O Sr Sr O", "tags": "10010000100000111011110111110010001010000100001011110011000110000111010121122221211111121222112222112211111121212121211121222121221122221212122111111111111111111", "positions_angstrom": [[1.311, 0.095, 12.696], [1.394, 6.51, 7.32], [8.62, 4.161, 5.062], [2.216, 6.061, 9.975], [8.257, 10.079, 8.602], [5.277, 7.773, 5.534], [3.845, 8.242, 6.102], [9.301, 0.424, 6.501], [3.797, 0.059, 12.16], [4.896, 7.31, 8.813], [1.675, 0.043, 8.688], [8.517, 4.153, 8.19], [9.757, 8.275, 7.234], [2.667, 0.768, 7.651], [8.407, 10.018, 10.259], [6.929, 2.148, 10.973], [3.999, 4.402, 11.659], [6.628, 7.547, 6.388], [3.738, 6.191, 9.345], [2.427, 0.641, 11.671], [3.957, 2.415, 9.766], [6.174, 7.836, 11.478], [4.367, 3.67, 6.105], [5.314, 0.114, 12.744], [9.896, 9.928, 11.034], [8.317, 4.874, 9.592], [8.029, 5.057, 11.21], [9.796, 9.283, 13.654], [2.022, 5.938, 5.937], [6.277, 7.185, 7.955], [7.705, 8.698, 10.829], [3.202, 4.806, 5.971], [3.911, 0.792, 6.64], [8.727, 9.536, 7.152], [6.474, 2.542, 9.464], [3.847, 7.892, 7.706], [10.137, 10.492, 12.656], [3.892, 2.138, 5.682], [4.679, 3.568, 7.694], [0.535, 7.675, 8.04], [0.061, 2.708, 6.231], [4.962, 6.884, 12.219], [7.195, 4.681, 5.733], [7.486, 8.92, 6.32], [1.434, 8.998, 8.284], [0.747, 5.16, 5.22], [9.635, 1.458, 12.945], [3.81, 9.864, 5.86], [0.776, 6.902, 9.56], [8.101, 1.071, 10.687], [5.994, 9.159, 12.484], [2.237, 2.305, 11.603], [7.202, 4.192, 7.271], [10.064, 4.243, 5.882], [9.476, 5.122, 11.884], [3.707, 5.913, 12.389], [5.148, 2.332, 8.623], [7.341, 6.294, 5.672], [0.371, 0.977, 8.487], [3.129, 3.414, 10.732], [2.142, 0.088, 10.195], [2.702, 7.331, 5.348], [9.688, 4.899, 7.333], [8.979, 2.593, 8.307], [5.714, 4.137, 5.255], [2.364, 6.513, 11.534], [1.977, 4.393, 10.001], [5.335, 8.146, 10.085], [9.943, 1.676, 7.355], [2.928, 8.745, 15.263], [5.21, 1.019, 7.636], [5.347, 0.495, 14.264], [10.069, 0.81, 23.938], [7.229, 6.432, 11.484], [6.993, 2.347, 18.874], [1.32, 3.203, 21.922], [3.072, 4.62, 22.403], [1.32, 1.957, 23.509], [8.325, 7.202, 23.513], [10.197, 6.107, 17.752], [6.572, 4.621, 22.402], [8.344, 3.679, 19.731], [9.747, 2.208, 19.429], [8.405, 8.308, 19.697], [3.009, 5.321, 16.457], [3.123, 0.315, 18.513], [4.751, 6.743, 18.117], [8.331, 8.451, 21.93], [1.135, 4.551, 18.275], [1.321, 5.73, 22.122], [10.072, 9.866, 22.416], [1.323, 8.452, 21.929], [1.103, 3.331, 19.8], [10.131, 7.184, 19.634], [10.075, 8.498, 23.892], [3.071, 8.5, 23.886], [8.321, 1.955, 23.508], [3.069, 3.253, 23.878], [4.448, 3.974, 18.067], [6.623, 6.456, 17.3], [10.07, 3.251, 23.883], [4.82, 0.482, 22.119], [10.201, 9.667, 20.279], [8.38, 9.983, 18.508], [6.536, 9.623, 20.301], [3.091, 7.018, 20.014], [4.874, 8.082, 19.753], [3.071, 5.556, 18.404], [4.823, 5.734, 22.114], [8.705, 4.626, 18.017], [6.568, 3.252, 23.873], [3.057, 4.173, 20.21], [3.069, 9.868, 22.412], [6.458, 0.391, 18.632], [3.076, 6.058, 23.931], [6.542, 4.462, 20.312], [8.323, 0.478, 22.123], [10.064, 4.541, 20.394], [1.657, 1.598, 19.002], [4.672, 1.337, 19.373], [3.07, 0.812, 23.934], [8.508, 7.381, 17.691], [1.319, 0.48, 22.125], [4.818, 3.208, 21.919], [6.57, 9.869, 22.411], [6.654, 0.498, 16.69], [6.572, 6.058, 23.93], [4.84, 9.486, 18.228], [8.327, 3.203, 21.921], [8.323, 5.731, 22.119], [10.274, 0.465, 18.584], [5.007, 3.25, 19.738], [4.819, 1.958, 23.503], [4.824, 7.204, 23.509], [10.072, 6.056, 23.935], [10.072, 4.618, 22.407], [9.929, 0.787, 16.665], [1.323, 7.203, 23.514], [10.431, 6.481, 15.847], [6.574, 8.5, 23.883], [3.067, 9.577, 20.245], [4.822, 8.456, 21.927], [6.568, 0.811, 23.932], [1.418, 8.226, 19.707], [9.958, 7.461, 11.954], [3.216, 5.631, 13.859], [4.456, 3.821, 15.615], [1.36, 9.67, 18.163], [4.85, 9.591, 15.877], [1.445, 0.079, 15.396], [6.361, 7.926, 16.039], [3.383, 0.761, 16.623], [5.874, 1.407, 11.884], [2.061, 6.825, 15.439], [7.446, 3.552, 11.617], [7.987, 2.746, 16.476], [1.597, 7.067, 17.931], [6.547, 4.8, 16.211], [10.216, 2.902, 11.198], [8.433, 9.228, 15.971], [6.726, 7.195, 19.524]]}, "structure_after_r2SCAN": {"cell_angstrom": [10.5, 10.5, 29.0], "elements": "O O O Si O O Si O O Si Si Si O O Si Si O Si O Si O Si Si Si O O Si O Si O O O Si Si O O Si O O Si O O Si O O O O O O O O O O Si O Si Si O O Si O O O O O O O O Si O O O O O O O Hf Hf Hf Hf Hf Hf O Hf O Hf O O O O Hf O Hf O O O Hf O O Hf O O O O O O Hf Hf O O O O Hf Hf O O O O O O O O O O Hf O O O O O Hf Hf Hf Hf O Hf O Hf O O O O O Hf Sr O Sr O Eu Sr O O O Eu O Sr O O Sr Sr O", "tags": "10010000100000111011110111110010001010000100001011110011000110000111010121122221211111121222112222112211111121212121211121222121221122221212122111111111111111111", "positions_angstrom": [[1.262, 0.13, 12.654], [1.394, 6.51, 7.32], [8.62, 4.161, 5.062], [2.286, 6.016, 9.73], [8.257, 10.079, 8.602], [5.277, 7.773, 5.534], [3.845, 8.242, 6.102], [9.301, 0.424, 6.501], [3.778, 0.141, 12.265], [4.896, 7.31, 8.813], [1.675, 0.043, 8.688], [8.517, 4.153, 8.19], [9.757, 8.275, 7.234], [2.667, 0.768, 7.651], [8.392, 9.978, 10.299], [7.001, 2.116, 10.94], [3.939, 4.423, 11.644], [6.628, 7.547, 6.388], [3.82, 6.027, 9.098], [2.417, 0.657, 11.668], [3.965, 2.411, 9.77], [6.158, 7.82, 11.503], [4.367, 3.67, 6.105], [5.334, 0.103, 12.79], [9.822, 9.722, 11.128], [8.379, 4.871, 9.595], [8.068, 5.099, 11.198], [10.107, 8.883, 13.673], [2.022, 5.938, 5.937], [6.277, 7.185, 7.955], [7.422, 8.827, 10.795], [3.202, 4.806, 5.971], [3.911, 0.792, 6.64], [8.727, 9.536, 7.152], [6.493, 2.517, 9.444], [3.847, 7.892, 7.706], [10.132, 10.188, 12.754], [3.892, 2.138, 5.682], [4.679, 3.568, 7.694], [0.535, 7.675, 8.04], [0.061, 2.708, 6.231], [5.012, 6.796, 12.344], [7.195, 4.681, 5.733], [7.486, 8.92, 6.32], [1.434, 8.998, 8.284], [0.747, 5.16, 5.22], [9.424, 1.031, 13.245], [3.81, 9.864, 5.86], [0.787, 6.848, 9.5], [8.248, 1.104, 10.671], [5.891, 9.079, 12.619], [2.211, 2.319, 11.579], [7.202, 4.192, 7.271], [10.064, 4.243, 5.882], [9.466, 5.106, 11.993], [3.643, 5.967, 12.282], [5.148, 2.332, 8.623], [7.341, 6.294, 5.672], [0.371, 0.977, 8.487], [3.104, 3.419, 10.7], [2.19, 0.093, 10.185], [2.702, 7.331, 5.348], [9.688, 4.899, 7.333], [8.979, 2.593, 8.307], [5.714, 4.137, 5.255], [2.57, 6.698, 11.181], [1.991, 4.382, 9.913], [5.157, 8.068, 10.168], [9.943, 1.676, 7.355], [3.58, 8.385, 15.247], [5.21, 1.019, 7.636], [5.43, 0.529, 14.305], [10.846, 0.063, 23.9], [7.189, 6.427, 11.37], [7.772, 1.594, 18.868], [2.097, 2.456, 21.884], [3.85, 3.873, 22.366], [2.097, 1.211, 23.472], [9.103, 6.455, 23.476], [10.863, 5.38, 17.829], [7.349, 3.874, 22.365], [9.137, 2.892, 19.718], [10.542, 1.438, 19.488], [9.08, 7.594, 19.686], [3.78, 4.634, 16.306], [3.893, -0.391, 18.549], [5.387, 6.144, 17.995], [9.108, 7.705, 21.893], [1.934, 3.807, 18.225], [2.099, 4.984, 22.085], [10.85, 9.12, 22.378], [2.1, 7.705, 21.892], [1.879, 2.606, 19.78], [10.838, 6.492, 19.603], [10.853, 7.752, 23.855], [3.848, 7.754, 23.848], [9.098, 1.208, 23.47], [3.846, 2.506, 23.841], [5.266, 3.341, 18.1], [7.243, 5.828, 17.212], [10.847, 2.504, 23.846], [5.598, -0.265, 22.082], [10.956, 8.936, 20.252], [9.137, 9.249, 18.461], [7.31, 8.921, 20.251], [3.839, 6.264, 19.967], [5.567, 7.379, 19.714], [3.821, 4.814, 18.33], [5.6, 4.988, 22.077], [9.572, 3.776, 17.977], [7.346, 2.505, 23.836], [3.829, 3.431, 20.168], [3.846, 9.122, 22.375], [7.213, -0.327, 18.591], [3.853, 5.311, 23.894], [7.347, 3.706, 20.288], [9.1, -0.268, 22.086], [10.841, 3.816, 20.346], [2.416, 0.865, 18.999], [5.454, 0.63, 19.369], [3.848, 0.065, 23.897], [9.126, 6.584, 17.757], [2.096, -0.267, 22.087], [5.596, 2.461, 21.882], [7.348, 9.122, 22.374], [7.395, -0.107, 16.621], [7.35, 5.311, 23.893], [5.597, 8.826, 18.157], [9.104, 2.456, 21.884], [9.101, 4.984, 22.082], [11.072, -0.275, 18.606], [5.786, 2.534, 19.754], [5.597, 1.211, 23.466], [5.601, 6.458, 23.472], [10.849, 5.31, 23.898], [10.85, 3.871, 22.37], [10.764, 0.092, 16.678], [2.1, 6.456, 23.477], [11.017, 6.014, 15.957], [7.351, 7.753, 23.846], [3.859, 8.822, 20.222], [5.599, 7.71, 21.89], [7.346, 0.065, 23.895], [2.163, 7.489, 19.715], [10.988, 6.951, 12.501], [2.551, 5.839, 13.5], [5.216, 2.809, 15.817], [2.163, 8.926, 18.186], [5.602, 9.127, 15.757], [2.303, -0.155, 15.325], [7.076, 7.322, 15.951], [4.179, 0.287, 16.732], [5.959, 1.292, 11.811], [2.696, 6.425, 15.681], [7.495, 3.535, 11.59], [8.764, 2.022, 16.416], [2.3, 6.304, 17.975], [7.273, 4.159, 16.183], [10.126, 2.788, 11.845], [9.275, 8.446, 16.057], [7.374, 6.492, 19.508]]}, "run_times": ["melt and quench of 2 cells with the learned potential PET-MAD, 64 runs (161 atoms): 1,931 to 5,747 s each on 4 vCPUs (AMD EPYC, Intel Xeon).", "r²SCAN relaxation in VASP, 128 runs (161 atoms): 1,063 to 5,224 s each on 16 vCPUs (AMD EPYC, Intel Xeon).", "HSE06 single point in VASP, 4 runs (161 atoms): 1,303 to 2,457 s each on 16 vCPUs (AMD EPYC, Intel Xeon)."]}